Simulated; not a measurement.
{"formula": "MnPd10", "space_group": "C2/m", "property": "magnetic moments under pressure", "method": {"name": "r²SCAN, from cells of slightly less and more volume with the shape and atoms relaxed, at 0 K", "program": "dft", "known_error": "In our tests of r²SCAN on three strongly magnetic metals, the net moment's fall with pressure was within 12% of the measured one in two of them, but three times too small in YFe₂, and in 29 crystals whose d ln m/d ln V was 1 or more, another meta-GGA found no magnetic order in half, and typically differed by a factor of two in the rest."}, "notes": ["The remaining notes are on the crystal's structure and ground state.", "r²SCAN can give a metal moments that are too large, or that the real one lacks, and can choose the wrong order."], "values": {"log_moment_slope_with_log_volume": 0.41, "hydrostatic_bulk_modulus_GPa": 176}, "structure": {"cell": {"a": 14.097, "b": 3.907, "c": 6.181, "beta": 105.28}, "sites": [["Mn", "2a", 0, 0, 0], ["Pd", "4i", 0.0902, 0, 0.4482], ["Pd", "4i", 0.1807, 0, 0.9109], ["Pd", "4i", 0.2747, 0, 0.3655], ["Pd", "4i", 0.3653, 0, 0.8207], ["Pd", "4i", 0.4551, 0, 0.2708]], "relaxed_in": "r²SCAN", "starting_structure": "a guess, made by putting other elements into another crystal's structure, and relaxing or resizing it with learned potentials"}, "ground_state": {"method": "r²SCAN", "program": "dft", "energy_above_hull_meV_per_atom": 0, "magnetic_order": "ferromagnetic"}, "notes_on_the_results": {"notes": ["With 2% less and more volume (steps of 0.02 in ln V), and the shape and atoms relaxed, in the same magnetic order, the pressure changes by +3.70 and −3.32 GPa, which is a bulk modulus of 176 GPa. Each 1% of volume changes a by 0.33%, b by 0.34% and c by 0.33%, and the angles too.", "The integral of the spin density's size, which is 0.75 μB per atom, changes by −0.93% when squeezed and by +0.69% when stretched, so d ln m/d ln V is 0.41. The net moment changes by −0.063 and +0.044 μB per formula unit."]}, "run_times": {"this_property": ["r²SCAN relaxation in a fixed cell, 9 runs (11 atoms, 600 k-points, spin-polarised): from 30 s (1 step) to 61 s (3 steps) on 16 vCPUs (AMD EPYC), summing to 6.9 min."]}}